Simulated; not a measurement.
{"formula": "Mg7Ag2", "space_group": "P-3m1", "property": "plasma frequency and Fermi velocity", "method": {"name": "r²SCAN", "program": "The DFT code and BoltzTraP2 26.3.1", "known_error": "In our tests on 28 metals, its plasma frequencies missed the measured ones by 13% in the median and were mostly too high, most of all in the magnets Fe and FeSn, at 1.7 and 2.6 times the measured."}, "notes": ["BoltzTraP2 interpolated the bands from 348 irreducible k-points. The sums over the Fermi surface are at 300 K, without spin–orbit coupling. The plasma frequency is Drude's, unscreened. All electrons are taken to have one mean free path λ, which isn't calculated. Correlations that make electrons heavier are left out."], "structure": {"cell": {"a": 4.84, "c": 8.961}, "sites": [["Mg", "1a", 0, 0, 0], ["Mg", "2c", 0, 0, 0.3308], ["Mg", "2d", "1/3", "2/3", 0.1874], ["Mg", "2d", "1/3", "2/3", 0.5541], ["Ag", "2d", "1/3", "2/3", 0.866]], "relaxed_in": "r²SCAN", "starting_structure": "a calculated one from the Alexandria database"}, "values": {"plasma_frequency_eV": 6.23, "rms_fermi_velocity_1e5_m_per_s": 10.0, "resistivity_times_mean_free_path_1e-16_ohm_m2": 13.8, "lowest_plasma_frequency_eV": 5.55, "highest_plasma_frequency_eV": 6.55, "resistivity_times_mean_free_path_along_best_axis_1e-16_ohm_m2": 12.8, "resistivity_times_mean_free_path_along_worst_axis_1e-16_ohm_m2": 16.3}, "ground_state": {"method": "r²SCAN", "program": "dft", "energy_above_hull_meV_per_atom": 41, "magnetic_order": "none"}, "notes_on_the_results": {"notes": ["The plasma frequency is 6.55 eV in the ab plane and 5.55 along c, with a root mean square of 6.23. On their own k-mesh, these sums have 0.30 states per eV and atom at the Fermi level.", "The resistivity times λ is 12.8 × 10⁻¹⁶ Ω m² in the ab plane and 16.3 along c, with a harmonic mean of 13.8."]}, "run_times": {"this_property": ["r²SCAN single point with band energies (9 atoms, 288 k-points, bands at 54 k-points): 14 s on 4 vCPUs (AMD EPYC).", "r²SCAN single point with band energies, 4 runs (9 atoms, 288 k-points): from 8 s (bands at 161 k-points) to 15 s (bands at 320 k-points) on 16 vCPUs (AMD EPYC), summing to 46 s.", "BoltzTraP2, band interpolation and Boltzmann transport, 3 runs (9 atoms, 8 bands): from 14 s (348 irreducible k-points) to 20 s (161 irreducible k-points) on 4 vCPUs (AMD EPYC), summing to 51 s.", "Together these used 17 vCPU-minutes."]}}